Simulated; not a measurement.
{"formula": "Pb4Ga4GeS12", "space_group": "P-42_1c", "property": "relaxed structure and ground state", "method": {"name": "RPBE", "program": "dft", "in_general": "The crystal is relaxed with density functional theory in a plane-wave PAW code, using RPBE, a GGA functional, with spin. DFT starts from a learned potential's guess (PET-MAD or PET-OMat) where that lies near the starting structure, and from the starting structure too where the guess goes far. A few collinear magnetic orders are tried wherever a moment survives, and the relaxation keeps the starting symmetry unless such an order lowers it. All this is at 0 K, for perfectly ordered crystals, without zero-point energy, spin–orbit coupling, a Hubbard U or long-range dispersion forces.", "caveats": ["Spin–orbit coupling, which is left out, may narrow this gap. In our tests on 186 insulators with lead, pooled over methods from PBE and r²SCAN to hybrids and G₀W₀, it took 0.3 eV off the gap in the median, and up to 1.4."]}, "structure": {"cell": {"a": 13.248, "c": 6.57}, "sites": [["Pb", "8e", -0.0003, 0.3175, 0.3776], ["Ga", "8e", 0.1475, 0.7627, 0.9569], ["Ge", "2a", 0, 0, 0], ["S", "8e", 0.0229, 0.6399, 0.9649], ["S", "8e", 0.0917, 0.099, 0.2129], ["S", "8e", 0.1894, 0.7884, 0.3004]], "relaxed_in": "RPBE", "starting_structure": "a measured one from the Crystallography Open Database", "before_relaxation": {"space_group": "P-42_1c", "cell": {"a": 12.673, "c": 6.128}, "sites": [["Pb", "8e", 0.0106, 0.3139, 0.4118], ["Ga", "8e", 0.1482, 0.7645, 0.9509], ["Ge", "2a", 0, 0, 0], ["S", "8e", 0.0176, 0.6401, 0.9641], ["S", "8e", 0.0933, 0.0957, 0.2388], ["S", "8e", 0.1912, 0.797, 0.3044]]}}, "values": {"volume_Å3_per_atom": 27.46, "density_g_per_cm3": 4.51, "formation_energy_eV_per_atom": -0.571, "band_gap_eV": 2.57, "least_direct_gap_eV": 2.6, "magnetic_order": "none"}, "measured": ["Measured at an unlisted temperature: a = 12.673 Å and c = 6.128 Å (Chen et al., Inorganic Chemistry, 2013; COD 4335589). The relaxed volume is 17.2% larger. In the measured cell, the relaxed fractional coordinates put every atom within 0.26 Å of its measured place."], "notes_on_the_results": {"notes": ["Relaxed Pb₄Ga₄GeS₁₂: space group P-42_1c, 42 atoms in the primitive cell, 27.46 Å³ per atom, 4.51 g/cm³", "Neighbours: Pb has 5 S (3 at 2.79 to 2.92 and 2 at 3.32 to 3.34 Å) [2 more S at 3.90 to 3.91 Å]. Ga has 4 S (2 at 2.32, 1 at 2.34 and 1 at 2.35 Å) [GaS₄ tetrahedron, angles 104 to 114°]. Ge has 4 S at 2.27 Å [GeS₄ tetrahedron, angles 104 to 112°]. S1 has 1 Ga at 2.32 Å and 3 Pb (1 at 2.79, 1 at 2.87 and 1 at 3.34 Å). S2 has 1 Ge at 2.27 Å, 1 Ga at 2.32 Å (Ge–S–Ga 108°) and 1 Pb at 3.32 Å. S3 has 2 Ga at 2.34 and 2.35 Å (114° apart) and 1 Pb at 2.92 Å. The shortest Pb–Ga distance is 3.55 Å, Ga–Ge 3.71 Å and Ga–Ga 3.93 Å.", "Formation energy: −0.571 eV per atom, from fcc Pb (space group Fm-3m), α-Ga (space group Cmce), Ge (space group Fd-3m) and orthorhombic S₈ (space group Fddd).", "Magnetism: no moments survive from a start with parallel spins.", "Band gap (RPBE): 2.57 eV, indirect, from M to A. The least direct gap is 2.60 eV, at Γ. Spin–orbit coupling, which is left out, may narrow this gap. In our tests on 186 insulators with lead, pooled over methods from PBE and r²SCAN to hybrids and G₀W₀, it took 0.3 eV off the gap in the median, and up to 1.4."]}, "run_times": {"this_calculation": ["The learned potential PET-MAD, first guess at the structure, which DFT may not use (42 atoms): 26 s on 4 vCPUs (AMD EPYC).", "RPBE single point, 2 runs (42 atoms): 36 s (32 k-points) and 59 s (12 k-points, spin-polarised) on 4 vCPUs (AMD EPYC).", "RPBE relaxation (42 atoms, 12 k-points, 8 steps): 31 s on 16 vCPUs (AMD EPYC).", "RPBE single point with band energies, 2 runs (42 atoms, 8 k-points): 36 s (bands at 33 k-points) and 67 s (bands at 32 k-points) on 16 vCPUs (AMD EPYC).", "Together these used 44 vCPU-minutes."]}}